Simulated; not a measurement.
{"film": "amorphous In–Ga–Zn oxide (In:Ga:Zn = 4:2:3)", "defect": "an oxygen vacancy", "method": "Plane-wave PAW DFT in VASP 6.6.1, with the potentials In_d, Ga_d_GW, Zn, O and H, at 450 eV, in a periodic amorphous cell of about 72 metal atoms, made self-consistent at the one k-point (¼, ¼, ¼). Each run begins with a rough one in PBEsol, which in a charged cell gives a BRMIX warning, as it starts from neutral atoms. Every run is a single point at a structure that r²SCAN relaxed in our DFT code, in a cell that a learned potential had quenched. A defect's structure is a minimum from a search about one site. It needn't be the lowest there, nor its charge the stable one. The cell has one defect for about 100 O, and a uniform background cancels any charge. Its O are matched to the perfect film's by the least movement, which also names any vacant site, and a distance from the defect is from the nearest of that site and its H. The O K edge is the absorption of X-rays by one O's 1s electron, in the dipole approximation, as the mean of three polarisations. The cell is made self-consistent, without spin, with a whole 1s electron or half of one taken from that O and from the cell, in the meta-GGA r²SCAN or LAK. With that density held, the empty levels are found at four special k-points. A line's energy is its level, plus the cost in total energy of the whole hole in the same functional, plus one constant for each method, which puts crystalline ZnO's highest peak at 537.6 eV, the median of seven published spectra, which span 1.1 eV. Lines are Gaussians, 1 eV wide at half height, and there are no vibrations or excitations of a second electron. Everything is for 528 to 548 eV. The edge is where the cross-section first reaches 0.25 Mb, the mean energy is weighted by it, and a peak is a maximum that stands out by 3% of the highest. An initial-state shift is the depth of r²SCAN's 1s level with no hole, less the mean in the perfect cell. For that, the levels of the half of the atoms that lie furthest from the defect are aligned with the perfect cell's. The O is the hydroxyl's, or at a vacancy the one within 4 Å whose level the vacancy changes most, up or down. It's compared with the O at the same site of the perfect film. A film's spectrum would be the mean over all its O. In, Ga and Zn count as bonded to O within 2.65, 2.35 and 2.5 Å, and to H within 2.45, 2.2 and 2.25, and H to O within 1.3.", "film's_making": "The film is modelled by 6 cubic, periodic and stoichiometric cells of 168 atoms, with no surface and no hydrogen of their own. A learned potential cooled each from a melt, at 10 K/ps from 1,900 to 700 K, at no pressure. 2 more of this film's cells were dropped for beginning to crystallise. r²SCAN relaxed the cells to zero pressure, though a cube keeps a shear stress of about 1 GPa, and aged them: it put a vacancy (neutral, and +2) or a proton at each O, or a hydride beside each metal atom, relaxed, undid that and relaxed again, and kept any form that was over 0.04 eV lower with no O–O or metal–metal bond. A wider search can still find lower ones. A sputtered or ALD film isn't made so, and its structure may differ.", "known_errors": "At three sites in r²SCAN with a whole hole, a 3×3×3 mesh in place of the four k-points changed the cross-section by 1% on average, and moved the edge and peaks by at most 0.1 eV, though a faint peak can come or go. No larger cell was tried, and no second code has repeated a spectrum.", "lab_check": "Six measured peaks of crystalline β-Ga₂O₃, In₂O₃ and Mg(OH)₂ were compared with our nearest ones. On the scale that we had fixed beforehand, from the highest peaks of ZnO and MgO, r²SCAN's with a whole hole were 1.0 eV off on average, or 30% of the peaks' spacing, which misses our bar of 15%. That matched different peaks of MgO, so after seeing the spectra we set the scale here on ZnO alone. On it the miss is 0.5 eV (15%) with a whole hole in either functional, which is no fresh test. Half a hole does as well on the oxides, but gives no separate first peak in the hydroxide. The heights weren't checked, and we found no measured spectrum of a film like these or of a defect.", "series": "O K edges: oxygen vacancies in amorphous In–Ga–Zn oxide (In:Ga:Zn = 4:2:3)", "cell": {"name": "cell 3, site 147", "atoms_with_no_defect": "In32 Ga16 Zn24 O96", "side_Å": 13.0, "film's_density_g/cm³": 6.04}, "charge": "0", "metals_about_the_vacant_site_in_the_perfect_film": "InGaZn", "atoms_within_4_Å_of_the_defect_or_described_below,_by_their_numbers_in_this_cell,_xyz_in_Å": "the vacant site: 0.00 0.00 0.00; Ga 41: -1.36 -0.84 -0.22; Zn 68: -0.61 1.36 0.78; In 23: 1.94 -0.05 -1.27; O 119: 2.38 0.87 0.56; O 122: -2.02 -0.61 -2.00; O 134: -0.05 1.23 2.64; In 4: 1.56 -0.04 2.53; O 142: -1.17 -2.72 -0.53; O 130: 0.26 3.00 0.29; Zn 64: -1.10 0.92 -2.77; O 83: 0.86 0.55 -2.96; O 152: -3.08 -0.53 0.51; O 154: 2.14 -2.11 -1.21; O 133: -2.28 2.28 1.63; O 126: 0.42 -1.57 3.33; O 163: 2.93 -1.46 1.95; O 132: -1.45 2.73 -2.47; In 9: 2.28 3.18 0.62; Zn 48: -3.68 1.26 0.89", "about_this_form": ["In r²SCAN this form's highest filled level lies 0.3 to 0.7 eV under the conduction edge. "], "O": "atom 119", "is": "the most changed O within 4 Å", "neighbours_(and_how_many_O_each_metal_has)": "Zn at 2.00 Å (5 O), In at 2.10 Å (4 O), In at 2.30 Å (5 O), In at 2.31 Å (5 O)", "from_the_defect_Å": 2.6, "in_the_perfect_film": "Zn at 1.95 Å (5 O), In at 2.14 Å (5 O), In at 2.26 Å (5 O), In at 2.28 Å (5 O)", "moved_from_there_Å": 0.14, "initial-state_shift_in_r²SCAN_eV": 0.46, "of_which_the_change_from_the_perfect_film_eV": 0.31, "absorption_in_the_perfect_film": {"cross-section_in_Mb_at_every_0.5_eV_from_528_eV": {"r²SCAN, whole hole": "0.00 0.00 0.00 0.00 0.01 0.03 0.08 0.20 0.38 0.65 0.95 0.99 0.95 1.03 0.97 0.70 0.57 0.62 0.76 0.78 0.65 0.55 0.51 0.49 0.45 0.42 0.40 0.44 0.46 0.44 0.40 0.33 0.31 0.32 0.34 0.37 0.40 0.39 0.39 0.40 0.39", "r²SCAN, half a hole": "0.00 0.00 0.00 0.00 0.02 0.06 0.14 0.24 0.39 0.69 0.92 0.97 1.03 1.16 1.05 0.78 0.73 0.91 1.01 0.90 0.78 0.70 0.66 0.61 0.56 0.53 0.56 0.58 0.55 0.50 0.43 0.38 0.37 0.39 0.42 0.45 0.45 0.44 0.44 0.44 0.42", "LAK, whole hole": "0.00 0.00 0.00 0.00 0.01 0.04 0.10 0.22 0.40 0.68 0.94 0.94 0.92 1.01 0.94 0.67 0.55 0.61 0.74 0.72 0.60 0.52 0.49 0.47 0.44 0.41 0.40 0.42 0.44 0.43 0.39 0.33 0.31 0.32 0.34 0.38 0.39 0.39 0.38 0.39 0.38"}, "peaks_in_eV_(and_Mb)": {"r²SCAN, whole hole": "533.3 (1.00), 534.7 (1.05), 537.3 (0.80), 541.9 (0.46)", "r²SCAN, half a hole": "534.6 (1.16), 536.9 (1.01), 541.3 (0.58), 545.7 (0.45)", "LAK, whole hole": "533.2 (0.96), 534.6 (1.03), 537.2 (0.75), 542.0 (0.44)"}, "edge_eV": {"r²SCAN, whole hole": 531.66, "r²SCAN, half a hole": 531.56, "LAK, whole hole": 531.6}, "mean_energy_eV": {"r²SCAN, whole hole": 538.35, "r²SCAN, half a hole": 538.46, "LAK, whole hole": 538.33}}, "absorption_with_the_defect": {"cross-section_in_Mb_at_every_0.5_eV_from_528_eV": {"r²SCAN, whole hole": "0.00 0.00 0.00 0.00 0.01 0.07 0.24 0.42 0.52 0.58 0.70 0.80 0.93 1.14 1.14 0.83 0.58 0.55 0.64 0.70 0.65 0.53 0.46 0.44 0.40 0.35 0.33 0.37 0.41 0.45 0.43 0.36 0.30 0.31 0.33 0.36 0.38 0.40 0.41 0.41 0.38", "r²SCAN, half a hole": "0.00 0.00 0.00 0.00 0.04 0.14 0.32 0.51 0.59 0.66 0.71 0.74 0.93 1.29 1.35 0.96 0.75 0.81 0.91 0.87 0.76 0.66 0.61 0.55 0.48 0.44 0.45 0.48 0.51 0.52 0.46 0.38 0.36 0.38 0.40 0.42 0.43 0.45 0.46 0.44 0.41", "LAK, whole hole": "0.00 0.00 0.00 0.00 0.02 0.10 0.27 0.42 0.50 0.57 0.69 0.78 0.93 1.12 1.11 0.79 0.55 0.54 0.64 0.67 0.60 0.49 0.44 0.42 0.38 0.34 0.32 0.35 0.40 0.44 0.43 0.36 0.31 0.31 0.34 0.36 0.38 0.39 0.40 0.40 0.38"}, "peaks_in_eV_(and_Mb)": {"r²SCAN, whole hole": "534.7 (1.19), 537.5 (0.70), 542.6 (0.45)", "r²SCAN, half a hole": "534.8 (1.40), 537.1 (0.91), 542.4 (0.53), 547.0 (0.46)", "LAK, whole hole": "534.7 (1.16), 537.4 (0.67), 542.7 (0.45)"}, "edge_eV": {"r²SCAN, whole hole": 531.03, "r²SCAN, half a hole": 530.83, "LAK, whole hole": 530.95}, "mean_energy_eV": {"r²SCAN, whole hole": 538.19, "r²SCAN, half a hole": 538.2, "LAK, whole hole": 538.18}}, "change_from_the_perfect_film_eV": {"edge": {"r²SCAN, whole hole": -0.63, "r²SCAN, half a hole": -0.73, "LAK, whole hole": -0.65}, "mean energy": {"r²SCAN, whole hole": -0.16, "r²SCAN, half a hole": -0.25, "LAK, whole hole": -0.15}}, "run_times": ["r²SCAN ground state, with core levels and field gradients, in VASP, 2 runs (167 to 168 atoms): 641 to 706 s each on 16 vCPUs (AMD EPYC).", "r²SCAN single point with a core hole, and its absorption at that density, in VASP, 2 runs (167 to 168 atoms): 1,496 to 2,235 s each on 16 vCPUs (AMD EPYC, Intel Xeon).", "r²SCAN single point with half a core hole, and its absorption at that density, in VASP, 2 runs (167 to 168 atoms): 2,215 to 2,688 s each on 16 vCPUs (AMD EPYC).", "LAK single point with a core hole, and its absorption at that density, in VASP, 2 runs (167 to 168 atoms): 2,087 to 2,499 s each on 16 vCPUs (AMD EPYC, Intel Xeon).", "LAK ground state, with core levels and field gradients, in VASP, 2 runs (167 to 168 atoms): 502 to 799 s each on 16 vCPUs (Intel Xeon)."]}